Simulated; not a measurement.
{"formula": "Co2PdZn8", "space_group": "Immm", "property": "plasma frequency and Fermi velocity", "method": {"name": "r²SCAN", "program": "The DFT code and BoltzTraP2 26.3.1", "known_error": "In our tests on 28 metals, its plasma frequencies missed the measured ones by 13% in the median and were mostly too high, most of all in the magnets Fe and FeSn, at 1.7 and 2.6 times the measured."}, "notes": ["BoltzTraP2 interpolated the bands from 3958 irreducible k-points. The sums over the Fermi surface are at 300 K, without spin–orbit coupling, averaged over magnetic domains. The plasma frequency is Drude's, unscreened. All electrons are taken to have one mean free path λ, which isn't calculated. Correlations that make electrons heavier are left out.", "These are the figures of the magnetic order that is given, and can change much with that order.", "The remaining notes are on the crystal's structure and ground state.", "r²SCAN puts the magnetic metals Cr, Fe and Co too low in energy beside many of their compounds, so one that has been made can seem unstable, most of all where that element is among its competing phases.", "r²SCAN can give a metal moments that are too large, or that the real one lacks, and can choose the wrong order."], "values": {"plasma_frequency_eV": 3.24, "rms_fermi_velocity_1e5_m_per_s": 3.97, "resistivity_times_mean_free_path_1e-16_ohm_m2": 20.6, "lowest_plasma_frequency_eV": 2.76, "highest_plasma_frequency_eV": 3.49, "resistivity_times_mean_free_path_along_best_axis_1e-16_ohm_m2": 18.5, "resistivity_times_mean_free_path_along_worst_axis_1e-16_ohm_m2": 24.7}, "structure": {"cell": {"a": 4.022, "b": 6.465, "c": 11.48}, "sites": [["Co", "4i", 0, 0, 0.2974], ["Pd", "2a", 0, 0, 0], ["Zn", "4h", 0, 0.1923, 0.5], ["Zn", "4j", 0.5, 0, 0.1543], ["Zn", "8l", 0, 0.2947, 0.1497]], "relaxed_in": "r²SCAN", "starting_structure": "a calculated one from the Alexandria database"}, "ground_state": {"method": "r²SCAN", "program": "dft", "energy_above_hull_meV_per_atom": 92, "magnetic_order": "antiferromagnetic"}, "notes_on_the_results": {"notes": ["The plasma frequency is 3.49 eV along a, 3.42 along b and 2.76 along c, with a root mean square of 3.24. On their own k-mesh, these sums have 0.35 states per eV and atom at the Fermi level.", "The resistivity times λ is 18.5 × 10⁻¹⁶ Ω m² along a, 19.7 along b and 24.7 along c, with a harmonic mean of 20.6."]}, "run_times": {"this_property": ["r²SCAN single point with band energies, 19 runs (22 atoms, 320 k-points, spin-polarised): from 81 s (bands at 72 k-points) to 3.8 min (bands at 494 k-points) on 16 vCPUs (AMD EPYC), summing to 55 min.", "BoltzTraP2, band interpolation and Boltzmann transport, 4 runs (22 atoms, 14 bands): from 3 s (72 irreducible k-points) to 12 s (1,482 irreducible k-points) on 4 vCPUs (Intel Xeon), summing to 26 s.", "BoltzTraP2, band interpolation and Boltzmann transport (22 atoms, 14 bands, 3,958 irreducible k-points): 46 s on 32 vCPUs (AMD EPYC).", "Together these used 15 vCPU-hours."]}}